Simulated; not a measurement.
{"formula": "ScNiP", "space_group": "Pnma", "property": "Seebeck coefficient against doping and temperature", "of": {"carriers": "holes"}, "method": {"name": "Boltzmann equation at a constant relaxation time, on r²SCAN's bands with spin–orbit coupling", "program": "The DFT code and BoltzTraP2 26.3.1", "known_error": "In our tests on six undoped semimetals at 300 K, it had the wrong sign in four, and missed the measured coefficients by 9 to 177 μV/K. In later tests with the DFT code on ScAs and WSi₂, whose bands overlap by over 1 eV, it had the right signs, and missed their small coefficients by up to 7 μV/K. Our only test on a doped crystal whose bands overlap by over 0.1 eV in r²SCAN was Cu₃SbSe₄, which is really a semiconductor, and there it missed measured coefficients by up to 340 μV/K."}, "notes": ["BoltzTraP2 interpolated the bands from 680 k-points that symmetry leaves distinct, and misses further points near the edges by about 2 meV.", "Each mass is that of one parabolic band with as many holes and the same conductivity or Seebeck coefficient. Those are of the holes alone, and count the undoped crystal's own among them.", "The values without an axis are for grains of all orientations side by side.", "While one sign of carrier conducts, the coefficient depends on how the relaxation time changes with energy, and not on its length. The second set of values has scattering in proportion to the density of states, which in doped crystals missed measurements by more, nearly always falling short, and sometimes had the wrong sign. Among undoped semimetals it had the measured sign in CoSi, NbP, NbAs, TaAs and ScAs, but on r²SCAN's bands not in Fe₂VAl.", "Doping only moves the Fermi level in the static crystal's bands, which is crude at 10²¹ per cm³. Phonon drag and polarons are left out, and whether the crystal can be so doped or so heated isn't calculated."], "caution": "Some of these results are doubtful; see the notes after them.", "values": {"net_doping_per_cm3": [1e+18, 1e+19, 1e+20, 1e+21], "seebeck_coefficient_microvolt_per_K": {"300 K": [-36, -30, 30, 22], "600 K": [-34, -31, -3, 54], "900 K": [-39, -38, -24, 61]}, "seebeck_coefficient_with_scattering_by_density_of_states_microvolt_per_K": {"300 K": [27, 25, 6, -17], "600 K": [18, 17, 10, -31], "900 K": [8, 8, 5, -26]}, "seebeck_coefficient_by_axis_microvolt_per_K": {"a": {"300 K": [-3, 1, 24, 34], "600 K": [-28, -26, -6, 76], "900 K": [-37, -36, -21, 89]}, "b": {"300 K": [-21, -16, 35, 19], "600 K": [-8, -5, 18, 48], "900 K": [-10, -8, 4, 61]}, "c": {"300 K": [-99, -93, 17, 24], "600 K": [-92, -88, -52, 55], "900 K": [-96, -95, -80, 41]}}, "conductivity_over_relaxation_time_1e18_per_ohm_m_s": {"300 K": [11, 11, 11, 30], "600 K": [16, 16, 16, 28], "900 K": [23, 23, 23, 28]}, "conductivity_over_relaxation_time_by_axis_1e18_per_ohm_m_s": {"a": {"300 K": [6.1, 6.1, 6.8, 11], "600 K": [8.3, 8.3, 8.3, 12], "900 K": [11, 11, 11, 14]}, "b": {"300 K": [19, 19, 20, 58], "600 K": [28, 28, 28, 53], "900 K": [38, 38, 38, 50]}, "c": {"300 K": [7.7, 7.3, 6.2, 21], "600 K": [13, 13, 12, 20], "900 K": [20, 20, 19, 20]}}, "undoped_seebeck_coefficient_microvolt_per_K": {"300 K": -36, "600 K": -34, "900 K": -40}, "undoped_seebeck_coefficient_with_scattering_by_density_of_states_microvolt_per_K": {"300 K": 27, "600 K": 18, "900 K": 8}, "undoped_seebeck_coefficient_by_axis_microvolt_per_K": {"a": {"300 K": -3, "600 K": -28, "900 K": -37}, "b": {"300 K": -21, "600 K": -8, "900 K": -10}, "c": {"300 K": -99, "600 K": -92, "900 K": -96}}, "undoped_conductivity_over_relaxation_time_1e18_per_ohm_m_s": {"300 K": 11, "600 K": 16, "900 K": 23}, "undoped_conductivity_over_relaxation_time_by_axis_1e18_per_ohm_m_s": {"a": {"300 K": 6.1, "600 K": 8.3, "900 K": 11}, "b": {"300 K": 19, "600 K": 28, "900 K": 38}, "c": {"300 K": 7.7, "600 K": 13, "900 K": 20}}, "undoped_carriers_of_each_sign_per_cm3": {"300 K": 5.7e+19, "600 K": 1.5e+20, "900 K": 3.1e+20}, "fermi_level_below_the_valence_band_top_eV": {"300 K": [0.14, 0.14, 0.18, 0.38], "600 K": [0.17, 0.17, 0.19, 0.35], "900 K": [0.18, 0.18, 0.2, 0.32]}, "conductivity_mass_in_electron_masses": {"300 K": [0.27, 0.28, 0.33, 0.94], "600 K": [0.44, 0.44, 0.48, 1.0], "900 K": [0.71, 0.72, 0.75, 1.1]}, "seebeck_mass_in_electron_masses": {"300 K": [0.45, 0.47, 0.61, 0.73], "600 K": [0.65, 0.65, 0.69, 1.0], "900 K": [0.87, 0.87, 0.89, 1.2]}, "highest_power_factor_over_relaxation_time_1e10_W_per_m_K2_s": {"300 K": 3.5, "600 K": 8.2, "900 K": 10}, "doping_at_that_power_factor_per_cm3": {"300 K": 2e+20, "600 K": 1e+21, "900 K": 1e+21}, "seebeck_coefficient_at_that_power_factor_microvolt_per_K": {"300 K": 47, "600 K": 54, "900 K": 61}, "overlap_of_these_bands_eV": 0.18}, "structure": {"cell": {"a": 6.327, "b": 3.73, "c": 7.034}, "sites": [["Sc", "4c", 0.0198, 0.25, 0.1858], ["Ni", "4c", 0.1401, 0.25, 0.5608], ["P", "4c", 0.2668, 0.25, 0.8826]], "relaxed_in": "r²SCAN", "starting_structure": "a calculated one from the Materials Project"}, "ground_state": {"method": "r²SCAN", "program": "dft", "energy_above_hull_meV_per_atom": 0, "magnetic_order": "none"}, "notes_on_the_results": {"notes": ["The undoped crystal's own electrons and holes change the coefficient by 10 μV/K or more up to 10²⁰ per cm³ at 300 K, up to 10²⁰ at 600 K and up to 10²¹ at 900 K, and the second set's often at heavier doping and lower temperature too. Those values, of which some even have their sign reversed, hang on the overlap, and on giving electrons and holes the same relaxation time. r²SCAN can close a real gap. HSE06 gives these bands no gap.", "The bands have an overlap of 0.18 eV, against an overlap of 0.19 eV without spin–orbit coupling. A narrow gap or an overlap can change much with the method, and these results with it.", "Within 0.3 eV of their top, the valence bands have maxima at a point near k = (0.35, 0, 0) (2 valleys) and at a point near k = (0.02, 0, 0.23) (2 valleys, 0.17 eV lower). Here k is in the reciprocal axes of the conventional cell. Valleys with a barrier of under 15 meV between them count as one.", "If the real crystal has a gap, even HSE06 may leave it too narrow or closed, since the structure was relaxed without one, which can move the bonds that set it.", "The undoped values hang on the overlap, and the coefficient above all on the assumption that electrons and holes have the same relaxation time. At 300, 600 and 900 K the two sets disagree even in its sign, so the bands alone don't settle it.", "The highest power factor is sought among the dopings of 10¹⁷ to 10²¹ per cm³ that give the coefficient the carriers' own sign, and leave the Fermi level within 0.5 eV of the overlap. At 600 and 900 K it is still rising at one of those limits. At 300, 600 and 900 K its coefficient is under 100 μV/K in size, so the carriers' own conduction of heat would leave a poor thermoelectric.", "The remaining notes are on the crystal's structure and ground state.", "The ground state's bands, in r²SCAN, touch or overlap only slightly, and that functional can close a real gap."]}, "run_times": {"this_property": ["r²SCAN+SOC single point with band energies, 4 runs (12 atoms, 320 k-points): from 33 s (bands at 52 k-points) to 61 s (bands at 253 k-points) on 16 vCPUs (AMD EPYC), summing to 3.3 min.", "BoltzTraP2, band interpolation and Boltzmann transport (12 atoms, 13 bands, 680 irreducible k-points): 20 s on 4 vCPUs (Intel Xeon).", "BoltzTraP2, band interpolation and search for valleys (12 atoms, 13 bands, 680 irreducible k-points): 15 s on 4 vCPUs (Intel Xeon).", "Together these used 55 vCPU-minutes."]}}